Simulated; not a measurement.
{"material": "amorphous Hf₇₂Sr₁₈Mg₁₀ oxide", "family": "amorphous high-κ oxides", "design": {"base": "Hf", "second": "Sr", "second_percent": 18, "third": "Mg", "third_percent": 10, "fourth": null, "fourth_percent": 0, "nitrogen": 0}, "nominal_atomic_percent": {"Hf": 26.47, "Mg": 3.68, "O": 63.24, "Sr": 6.62}, "method": "The learned potential PET-MAD-S 1.6 cooled 6 melts of about 101 atoms (starting temperature 4300 to 4500 K) at 96 to 99 K/ps, with its pressure corrected to DFT's, to 45% of their starting temperature, and then to 300 K in a few ps. r²SCAN+rVV10 then relaxed each glass's atoms and volume at 0 K. Springs kept the hot anions from pairing. So fast a quench leaves more disorder than a real glass has, and the composition may really crystallise or unmix. VASP then calculated the cells in r²SCAN+rVV10 at one k-point, without spin. A cell counts as relaxed if no force is over 0.15 eV/Å. A learned potential proposes how the ions follow a strain or a field, and directions in which it slides are pinned. That can leave one cell's modulus a fifth too high. The moduli are Voigt's averages, an upper bound. Neighbours are counted within 1.32 times the cation's usual distance to its three nearest anions, and their means are over the cations. The mean bond length averages each kind of bond's median. The formation energy is from the elements' crystals and molecules, whose runs had their own cutoff and k-meshes, with no correction. The electrons' responses are plain r²SCAN's. The spectrum is of independent electrons on a finer mesh, with the empty bands raised by HSE06's shift. Tauc's line is fitted where α is 30,000 to 200,000 per cm, and no gap is given where it ends well below the cells' lowest transitions. The index is at 633 nm, from ε∞ in a finite field, with that spectrum's dispersion.", "check_against_measurements": {"summary": "Against measurements on dense films and bulk glasses of oxides and oxynitrides, this method's mean error, and its root-mean-square error in a change, were: density 1% low and 5% (45 cases); Young's modulus 18% low and 21% (29 cases); index 1% high and 3% (34 cases); dielectric constant κ 3% low and 37% (76 cases); Tauc gap 13% low and 23% (31 cases, and 1 with no value). Over amorphous materials of all sorts, they were 1% high and 2% for 50 bond lengths, and 1% high and 13% for 53 coordination numbers. No formation energy or thermal conductivity was compared.", "properties": {"density": {"bar": "met", "least_change_taken_as_resolved": "12%"}, "Young's modulus": {"bar": "missed, with an error in a change of 21% (23% among films), against a bar of 11% and 64% for predicting no change", "least_change_taken_as_resolved": "26%"}, "refractive index": {"bar": "missed, with an error in a change of 4.1% among films, against a bar of 3.5% and 19% for predicting no change", "least_change_taken_as_resolved": "7%"}, "dielectric constant κ": {"bar": "missed, with an error in a change of 37% (45% among films), against a bar of 15% and 90% for predicting no change", "least_change_taken_as_resolved": "57%"}, "Tauc gap": {"bar": "missed, with an error in a change of 23%, against a bar of 9% and 39% for predicting no change", "least_change_taken_as_resolved": "26%"}, "mean bond length": {"bar": "missed, with an error in a change of 2.7% among films, against a bar of 2% and 22% for predicting no change", "least_change_taken_as_resolved": "4%"}, "mean coordination number": {"bar": "missed, with an error in a change of 13% (15% among films), against a bar of 10% and 69% for predicting no change", "least_change_taken_as_resolved": "17%"}}}, "density_g_per_cm3": {"mean": 8.12, "standard_error": 0.046, "cells": 6}, "youngs_modulus_gpa": {"mean": 126.589, "standard_error": 6.096, "cells": 6}, "refractive_index": {"mean": 2.0, "standard_error": 0.006, "cells": 4}, "static_dielectric_constant": {"mean": 17.907, "standard_error": 0.913, "cells": 4}, "tauc_gap_ev": {"mean": 5.468, "standard_error": 0.031, "cells": 4}, "mean_coordination": {"mean": 6.239, "standard_error": 0.027, "cells": 6}, "mean_bond_length_angstrom": {"mean": 2.198, "standard_error": 0.004, "cells": 6}, "formation_energy_ev_per_atom": {"mean": -3.614, "standard_error": 0.009, "cells": 6}, "reuss_lower_bound_on_youngs_modulus_gpa": 111.074, "neighbours": {"Hf": {"O": {"number": 6.106, "median_distance_angstrom": 2.096}}, "Mg": {"O": {"number": 4.955, "median_distance_angstrom": 2.045}}, "O": {"Hf": {"number": 2.558, "median_distance_angstrom": 2.096}, "Mg": {"number": 0.285, "median_distance_angstrom": 2.045}, "Sr": {"number": 0.783, "median_distance_angstrom": 2.585}}, "Sr": {"O": {"number": 7.475, "median_distance_angstrom": 2.585}}}, "spectrum": {"note": "Near and below the gap it includes the defect states that so fast a quench leaves.", "photon_energy_ev": [4.5, 5.0, 5.5, 6.0, 6.5, 7.0, 7.5, 8.0, 8.5], "epsilon_2": [0.0, 0.003, 0.041, 0.36, 1.215, 2.558, 3.849, 4.758, 5.066]}, "notes_on_the_results": {"remarks": ["HSE06's highest filled and lowest empty levels at Γ, which may be a defect's, lie 4.98, 5.33, 5.01, 5.01 eV apart in the cells. It puts the six levels on each side of the gap 1.08 eV further apart, on average, than r²SCAN does.", "Tauc's line is fitted to the cells' mean r²SCAN spectrum of independent electrons, raised by that much, where α is 30,000 to 200,000 cm⁻¹. α first reaches 10,000 cm⁻¹ at 5.65 eV and 100,000 cm⁻¹ at 6.30 eV.", "The cells' own indices are 1.981, 2.007, 2.003, 2.009, and those cells' mean density is 8.079 g/cm³."]}, "run_times": ["melt and quench on the learned potential PET-MAD-S 1.6 (with VASP's single points, to correct its pressure), 6 runs (98 to 103 atoms): 6,300 to 7,279 s each on 4 vCPUs (AMD EPYC, Intel Xeon).", "r²SCAN+rVV10 relaxation in VASP, 6 runs (98 to 103 atoms): 279 to 2,348 s each on 16 vCPUs (AMD EPYC, Intel Xeon).", "r²SCAN response to a field in VASP, 4 runs (98 to 103 atoms): 1,001 to 2,096 s each on 16 vCPUs (AMD EPYC, Intel Xeon).", "r²SCAN+rVV10 force constants in VASP, 4 runs (98 to 103 atoms): 573 to 1,293 s each on 16 vCPUs (AMD EPYC, Intel Xeon).", "r²SCAN+rVV10 elastic constants in VASP, 6 runs (98 to 103 atoms): 918 to 2,451 s each on 16 vCPUs (AMD EPYC, Intel Xeon).", "HSE06 levels in VASP, 4 runs (98 to 103 atoms): 235 to 294 s each on 16 vCPUs (AMD EPYC, Intel Xeon).", "r²SCAN optical spectrum in VASP, 4 runs (98 to 103 atoms): 636 to 1,238 s each on 16 vCPUs (AMD EPYC, Intel Xeon)."]}